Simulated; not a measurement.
{"formula": "BaYAgO3", "space_group": "P2_1/m", "property": "infrared spectrum", "method": {"name": "r²SCAN, from the harmonic vibrations at Γ and the Born charges", "program": "dft", "known_error": "In our tests of r²SCAN on 200 measured infrared and Raman lines of 41 crystals, half of the frequencies were within 1.6% and nine in ten within 7%, soft ones worst, but no intensity was compared with a measurement."}, "notes": ["By symmetry, the optical modes are 12Ag + 6Bg, seen in Raman spectra alone; and 5Au + 10Bu, seen in infrared spectra alone.", "Only a few kinds of bond are examined in naming a mode's motion, so it may also stretch others.", "The lines are at their harmonic, transverse frequencies. Stability away from Γ wasn't calculated. Intensities are areas, averaged over directions and for a mole of the formula as it's written. A relative one has the largest as 100, and is null where symmetry forbids the line. Brackets give the direction of the field that is absorbed. Only the main shares of the kinetic energy are given.", "The remaining notes are on the crystal's structure and ground state.", "r²SCAN puts Cu's and Ag's filled d levels too high, so such a compound's gap is typically 0.8 to 1.5 eV too narrow, and can close."], "caution": "Some of these results are doubtful; see the notes after them.", "values": {"infrared_active_lines": 15, "strongest_line_cm-1": 227, "its_intensity_km_per_mol": 977, "total_intensity_km_per_mol": 3893, "highest_polar_longitudinal_frequency_cm-1": 615, "lines": [{"frequency_cm-1": 50, "symmetry": "Ag", "relative_intensity": null, "raman_active": true, "kinetic_energy": "Ba 68%, Y 16%"}, {"frequency_cm-1": 55, "symmetry": "Bg", "relative_intensity": null, "raman_active": true, "kinetic_energy": "Ba 72%, Ag 19%"}, {"frequency_cm-1": 69, "symmetry": "Ag", "relative_intensity": null, "raman_active": true, "kinetic_energy": "Ag 47%, Ba 44%"}, {"frequency_cm-1": 72, "symmetry": "Bu (⊥ b)", "relative_intensity": 2, "raman_active": false, "kinetic_energy": "Ba 61%, Y 18%"}, {"frequency_cm-1": 74, "symmetry": "Bg", "relative_intensity": null, "raman_active": true, "kinetic_energy": "Ag 74%"}, {"frequency_cm-1": 78, "symmetry": "Au (∥ b)", "relative_intensity": 0, "raman_active": false, "kinetic_energy": "Ba 51%, Ag 44%"}, {"frequency_cm-1": 83, "symmetry": "Ag", "relative_intensity": null, "raman_active": true, "kinetic_energy": "Ag 70%, Ba 24%"}, {"frequency_cm-1": 84, "symmetry": "Bu (⊥ b)", "relative_intensity": 0, "raman_active": false, "kinetic_energy": "Ag 67%, Ba 16%"}, {"frequency_cm-1": 87, "symmetry": "Au (∥ b)", "relative_intensity": 0, "raman_active": false, "kinetic_energy": "Y 58%, Ag 27%"}, {"frequency_cm-1": 114, "symmetry": "Ag", "relative_intensity": null, "raman_active": true, "kinetic_energy": "Ag 44%, Ba 26%, Y 18%"}, {"frequency_cm-1": 115, "symmetry": "Bg", "relative_intensity": null, "raman_active": true, "kinetic_energy": "Y 76%"}, {"frequency_cm-1": 172, "symmetry": "Bu (⊥ b)", "relative_intensity": 34, "raman_active": false, "kinetic_energy": "O 40%, Ba 40%, Y 18%"}, {"frequency_cm-1": 179, "symmetry": "Bu (⊥ b)", "relative_intensity": 9, "raman_active": false, "kinetic_energy": "Y 49%, Ag 42%"}, {"frequency_cm-1": 193, "symmetry": "Ag", "relative_intensity": null, "raman_active": true, "kinetic_energy": "Y 58%, Ba 23%"}, {"frequency_cm-1": 219, "symmetry": "Ag", "relative_intensity": null, "raman_active": true, "kinetic_energy": "Y 80%"}, {"frequency_cm-1": 227, "symmetry": "Au (∥ b)", "relative_intensity": 100, "raman_active": false, "kinetic_energy": "O 87%"}, {"frequency_cm-1": 271, "symmetry": "Bg", "relative_intensity": null, "raman_active": true, "kinetic_energy": "O 99%"}, {"frequency_cm-1": 277, "symmetry": "Ag", "relative_intensity": null, "raman_active": true, "kinetic_energy": "O 91%"}, {"frequency_cm-1": 286, "symmetry": "Bg", "relative_intensity": null, "raman_active": true, "kinetic_energy": "O 93%"}, {"frequency_cm-1": 288, "symmetry": "Bu (⊥ b)", "relative_intensity": 15, "raman_active": false, "kinetic_energy": "O 66%, Y 26%"}, {"frequency_cm-1": 288, "symmetry": "Au (∥ b)", "relative_intensity": 3, "raman_active": false, "kinetic_energy": "O 94%"}, {"frequency_cm-1": 326, "symmetry": "Ag", "relative_intensity": null, "raman_active": true, "kinetic_energy": "O 94%"}, {"frequency_cm-1": 333, "symmetry": "Bu (⊥ b)", "relative_intensity": 75, "raman_active": false, "kinetic_energy": "O 77%, Y 22%"}, {"frequency_cm-1": 336, "symmetry": "Bg", "relative_intensity": null, "raman_active": true, "kinetic_energy": "O 93%"}, {"frequency_cm-1": 340, "symmetry": "Au (∥ b)", "relative_intensity": 23, "raman_active": false, "kinetic_energy": "O 95%"}, {"frequency_cm-1": 363, "symmetry": "Ag", "relative_intensity": null, "raman_active": true, "kinetic_energy": "O 90%"}, {"frequency_cm-1": 366, "symmetry": "Bu (⊥ b)", "relative_intensity": 100, "raman_active": false, "kinetic_energy": "O 88%"}, {"frequency_cm-1": 449, "symmetry": "Bu (⊥ b)", "relative_intensity": 10, "raman_active": false, "kinetic_energy": "O 96%"}, {"frequency_cm-1": 473, "symmetry": "Ag", "relative_intensity": null, "raman_active": true, "kinetic_energy": "O 97%"}, {"frequency_cm-1": 490, "symmetry": "Bu (⊥ b)", "relative_intensity": 3, "raman_active": false, "kinetic_energy": "O 98%", "motion": "stretches Ag–O"}, {"frequency_cm-1": 510, "symmetry": "Ag", "relative_intensity": null, "raman_active": true, "kinetic_energy": "O 86%", "motion": "stretches Ag–O"}, {"frequency_cm-1": 574, "symmetry": "Bu (⊥ b)", "relative_intensity": 22, "raman_active": false, "kinetic_energy": "O 91%", "motion": "stretches Ag–O"}, {"frequency_cm-1": 583, "symmetry": "Ag", "relative_intensity": null, "raman_active": true, "kinetic_energy": "O 96%", "motion": "stretches Ag–O"}]}, "structure": {"cell": {"a": 6.893, "b": 3.608, "c": 9.23, "beta": 104.18}, "sites": [["Ag", "2e", 0.1848, 0.25, 0.0023], ["Ba", "2e", 0.4601, 0.25, 0.6918], ["Y", "2e", 0.0376, 0.25, 0.3439], ["O", "2e", 0.131, 0.25, 0.7741], ["O", "2e", 0.2825, 0.25, 0.2306], ["O", "2e", 0.8083, 0.25, 0.4976]], "relaxed_in": "r²SCAN", "starting_structure": "a calculated one from the Alexandria database"}, "ground_state": {"method": "r²SCAN", "program": "dft", "energy_above_hull_meV_per_atom": 62, "magnetic_order": "none"}, "notes_on_the_results": {"notes": ["The second strongest line, at 366 cm⁻¹, is 100% as strong as the strongest, so a small error could make them change places.", "The Born charges, as means over directions and each element's atoms, are 0.60 for Ag, 2.84 for Ba, 3.77 for Y and −2.40 for O. A line's dipole needn't follow from the mean Born charges, since their principal values run from −0.02 to 1.67 for Ag and from 2.02 to 3.83 for Ba."]}, "run_times": {"this_property": ["r²SCAN DFPT Γ-point phonons, permittivity and Born charges with their ground state (12 atoms, 72 k-points, further k-points of its own for the field's response): 49 s on 16 vCPUs (Intel Xeon)."]}}